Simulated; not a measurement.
{"formula": "MgNb2O6", "space_group": "Pbcn", "property": "relaxed structure and ground state", "method": {"name": "B3LYP", "program": "dft", "in_general": "The crystal is relaxed with density functional theory in a plane-wave PAW code, using B3LYP, a hybrid functional that was fitted to molecules, with a fifth of exact exchange, with spin. DFT starts from a learned potential's guess (PET-MAD or PET-OMat) where that lies near the starting structure, and from the starting structure too where the guess goes far. A few collinear magnetic orders are tried wherever a moment survives, and the relaxation keeps the starting symmetry unless such an order lowers it. All this is at 0 K, for perfectly ordered crystals, without zero-point energy, spin–orbit coupling, a Hubbard U or long-range dispersion forces. Here r²SCAN relaxes each crystal first and searches its magnetic orders. B3LYP then relaxes it again on a coarser k-mesh, and its energy is corrected to the usual mesh by the change that r²SCAN shows between the two. In HSE06, where we tested it, that leaves an error of about 2 meV per atom in an insulator, and up to 20 in a metal. Where both functionals give a crystal no moments and a gap of over 0.15 eV, and r²SCAN shows that the coarser mesh displaces its structure, that is corrected in the same way."}, "values": {"volume_Å3_per_atom": 11.59, "density_g_per_cm3": 4.87, "formation_energy_eV_per_atom": -3.036, "band_gap_eV": 5.49, "least_direct_gap_eV": 5.49, "magnetic_order": "none"}, "structure": {"cell": {"a": 14.268, "b": 5.776, "c": 5.064}, "sites": [["Mg", "4c", 0, 0.1646, 0.25], ["Nb", "8d", 0.1599, 0.3181, 0.7446], ["O", "8d", 0.0793, 0.1189, 0.5915], ["O", "8d", 0.0966, 0.3943, 0.0671], ["O", "8d", 0.2445, 0.3719, 0.4156]], "relaxed_in": "B3LYP", "starting_structure": "a measured one from the Crystallography Open Database", "before_relaxation": {"space_group": "Pbcn", "cell": {"a": 14.188, "b": 5.7, "c": 5.033}, "sites": [["Mg", "4c", 0, 0.1688, 0.25], ["Nb", "8d", 0.1599, 0.3181, 0.7462], ["O", "8d", 0.0796, 0.1163, 0.5923], ["O", "8d", 0.0955, 0.3944, 0.0679], ["O", "8d", 0.244, 0.3778, 0.4167]]}}, "measured": ["Measured at an unlisted temperature: a = 14.188 Å, b = 5.700 Å and c = 5.033 Å (Pagola et al., Journal of Solid State Chemistry, 1997; COD 9012222). The relaxed volume is 2.5% larger. In the measured cell, the relaxed fractional coordinates put every atom within 0.04 Å of its measured place."], "notes_on_the_results": {"notes": ["Relaxed MgNb₂O₆: space group Pbcn, 36 atoms in the primitive cell, 11.59 Å³ per atom, 4.87 g/cm³", "Neighbours: Mg has 6 O (2 at 2.08, 2 at 2.13 and 2 at 2.15 Å) [MgO₆ octahedron, angles 81 to 103°]. Nb has 6 O at 1.80 to 2.33 Å [NbO₆ octahedron, uneven bonds, angles 76 to 106°]. O1 has 1 Nb at 1.80 Å and 2 Mg at 2.08 and 2.15 Å. O2 has 2 Nb at 1.92 and 2.09 Å and 1 Mg at 2.13 Å. O3 has 3 Nb (1 at 1.95, 1 at 2.08 and 1 at 2.33 Å). The shortest Mg–Mg distance is 3.17 Å, Nb–Nb 3.29 Å and Mg–Nb 3.50 Å.", "Formation energy: −3.036 eV per atom, from hcp Mg (space group P6_3/mmc), bcc Nb (space group Im-3m) and O₂ molecules.", "Magnetism: no moments.", "r²SCAN had relaxed the crystal to 11.35 Å³ per atom.", "Band gap (B3LYP): 5.49 eV, direct, at Γ. On this structure r²SCAN's gap is 4.09 eV, and direct."]}, "run_times": {"this_calculation": ["The learned potential PET-MAD, first guess at the structure, which DFT may not use (36 atoms): 94 s on 4 vCPUs (AMD EPYC).", "r²SCAN single point, 2 runs (36 atoms): 11 s (8 k-points) and 27 s (24 k-points, spin-polarised) on 4 vCPUs (AMD EPYC).", "r²SCAN single point, 2 runs (36 atoms, 100 k-points): 8 to 11 s each on 16 vCPUs (AMD EPYC).", "r²SCAN relaxation (36 atoms, 24 k-points, 6 steps): 10 s on 16 vCPUs (AMD EPYC).", "B3LYP relaxation (36 atoms, 8 k-points, 6 steps): 65 s on 16 vCPUs (Intel Xeon).", "r²SCAN single point with band energies (36 atoms, 24 k-points, bands at 47 k-points): 14 s on 16 vCPUs (Intel Xeon).", "r²SCAN single point with band energies (36 atoms, 24 k-points, bands at 4 k-points): 10 s on 4 vCPUs (AMD EPYC).", "B3LYP single point with band energies (36 atoms, 18 k-points, bands at 1 k-point): 2.2 min on 16 vCPUs (Intel Xeon).", "Together these used 74 vCPU-minutes."]}}